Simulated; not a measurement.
{"formula": "V7S12", "space_group": "C2/m", "property": "relaxed structure and formation energy", "method": {"name": "r²SCAN+rVV10", "program": "dft", "known_error": "On layered crystals in our tests, it missed measured formation enthalpies by 0.08 eV per atom and volumes by 1.9% on average. Its competing phases and elements may have used any of our builds. Put on one zero, their energies agreed within 0.13 meV per atom in nine of ten, but about one magnetic run in fifty ended in another state."}, "notes": ["The hull is built from a list of measured and predicted phases of these elements, in the same method. Most of those were relaxed by a learned potential and then loosely by DFT, which in a few left the potential's cell as it was.", "In our tests the cohesive energies of 22 transition metals missed by 0.4 eV per atom on average, and a compound carries its elements' errors in proportion.", "The states at the Fermi level are averaged over about 0.1 eV.", "A label such as V1 counts that element's sites, in the structure's order.", "The formation energy is relative to bcc V and orthorhombic S₈.", "Our list of phases has no other structure of this formula, so none was compared.", "Without a U, r²SCAN+rVV10 can turn an insulating sulfide or selenide with moments into a metal, as r²SCAN did GaV₄S₈ in our tests, though most such metals had no gap in HSE06 either.", "r²SCAN+rVV10 can give a metal moments that are too large, or that the real one lacks, and can choose the wrong order.", "r²SCAN's large moments on V made several metals' volumes over 5% too large in our tests."], "values": {"formation_energy_eV_per_atom": -1.137, "energy_above_hull_meV_per_atom": 33, "cohesive_energy_eV_per_atom": 4.9, "band_gap_eV": 0.0, "states_at_fermi_level_per_eV_per_atom": 0.32, "unenhanced_sommerfeld_coefficient_mJ_per_K2_per_mol_of_atoms": 0.76, "density_g_per_cm3": 3.89, "volume_Å3_per_atom": 16.66, "magnetic_order": "antiferromagnetic", "kind_of_order_is_decided_in_this_method": true, "net_moment_μB_per_formula_unit": 0.0, "dimensions_of_bonding": 2, "is_polar": false, "nearest_neighbours_Å": {"V–S": 2.34}, "neighbours": {"V1": "6 S at 2.39 Å and 2 V at 3.00 Å [VS₆ octahedron, angles 84 to 96°]", "V2": "6 S (3 at 2.34, 1 at 2.35 and 2 at 2.36 Å) and 7 V (1 at 3.00, 4 at 3.18 and 2 at 3.23 Å) [VS₆ trigonal prism]", "V3": "6 S at 2.34 to 2.37 Å and 6 V at 3.18 to 3.23 Å [VS₆ trigonal prism]", "S1 and S4": "3 V at 2.34 to 2.36 Å", "S2 and S3": "4 V at 2.35 to 2.39 Å"}, "lowest_mixture_of_other_formulas": [{"formula": "V5S8", "space_group": "C2/m", "share_of_atoms": 0.912, "formation_energy_eV_per_atom": -1.218, "structure_is_from": "the Materials Project"}, {"formula": "VS4", "space_group": "C2/c", "share_of_atoms": 0.088, "formation_energy_eV_per_atom": -0.661, "structure_is_from": "the Materials Project"}], "energy_above_that_mixture_meV_per_atom": 33}, "structure": {"cell": {"a": 5.541, "b": 9.579, "c": 12.07, "beta": 98.89}, "sites": [["V", "2a", 0, 0, 0], ["V", "4i", 0.0817, 0, 0.2514], ["V", "8j", 0.0864, 0.3325, 0.2507], ["S", "4i", 0.2086, 0, 0.6271], ["S", "4i", 0.2899, 0, 0.8728], ["S", "8j", 0.2087, 0.166, 0.128], ["S", "8j", 0.209, 0.3348, 0.6277]], "relaxed_in": "r²SCAN+rVV10", "before_relaxation": {"source": "a guess, made by putting other elements into another crystal's structure, and relaxing or resizing it with learned potentials", "space_group": "C2/m", "cell": {"a": 5.551, "b": 9.615, "c": 12.292, "beta": 98.67}, "sites": [["V", "2a", 0, 0, 0], ["V", "4i", 0.0833, 0, 0.2488], ["V", "8j", 0.0828, 0.3335, 0.2474], ["S", "4i", 0.211, 0, 0.632], ["S", "4i", 0.291, 0, 0.8736], ["S", "8j", 0.2089, 0.1667, 0.1264], ["S", "8j", 0.2098, 0.3329, 0.6322]]}}, "notes_on_the_results": {"notes": ["DFT reaches this structure both by itself and after a learned potential has taken the relaxation's first steps. No distortion of lower symmetry was looked for, except any that an order of spins or orbitals brings, so the crystal may be unstable against one.", "Through its 6 S, V1 shares faces with 2 V, and corners with 12 V (V–S–V 134 to 135°). Through its 6 S, V2 shares a face with 1 V, and edges with 6 V. Through its 6 S, V3 shares edges with 6 V, and corners with 3 V (V–S–V 134 to 135°).", "The strongest bonds, judged by their lengths, form layers, and the shortest contact between those is S–S at 3.54 Å.", "The relaxed crystal is itself among the listed phases, one built by analogy with a form of Ta₇S₁₂."]}, "run_times": {"relaxation_and_ground_state": ["The learned potential PET-OMat, first guess at the structure, which DFT may not use (19 atoms): 9 s on 4 vCPUs (Intel Xeon).", "r²SCAN+rVV10 single point, 27 runs: from 7 s (19 atoms, 147 k-points, light settings) to 26 s (38 atoms, 72 k-points, spin-polarised, light settings) on 16 vCPUs, summing to 8.7 min.", "r²SCAN+rVV10 relaxation, 7 runs (spin-polarised): from 15 s (19 atoms, 50 k-points, 4 steps) to 87 s (38 atoms, 64 k-points, 7 steps) on 16 vCPUs, summing to 6.4 min.", "r²SCAN+rVV10 single point, 14 runs (19 atoms, 147 k-points, spin-polarised, light settings): 59 s to 5.1 min each on 16 vCPUs, summing to 35 min.", "r²SCAN+rVV10 relaxation (19 atoms, 336 k-points, spin-polarised, 5 steps): 5.2 min on 16 vCPUs (Intel Xeon).", "r²SCAN+rVV10 single point with band energies (38 atoms, 168 k-points, bands at 129 k-points, spin-polarised): 2.5 min on 16 vCPUs (Intel Xeon).", "Together these used 16 vCPU-hours."]}}